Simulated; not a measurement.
{"formula": "Ba3Fe2TiO9", "space_group": "P-3m1", "property": "plasma frequency and Fermi velocity", "method": {"name": "r²SCAN+U (U = 2.5 eV on Fe and 1.4 eV on Ti)", "program": "The DFT code and BoltzTraP2 26.3.1", "known_error": "In our tests on 28 metals, its plasma frequencies missed the measured ones by 13% in the median and were mostly too high, most of all in the magnets Fe and FeSn, at 1.7 and 2.6 times the measured."}, "notes": ["BoltzTraP2 interpolated the bands from 394 irreducible k-points. The sums over the Fermi surface are at 300 K, without spin–orbit coupling. The plasma frequency is Drude's, unscreened. All electrons are taken to have one mean free path λ, which isn't calculated. Correlations that make electrons heavier are left out.", "These figures depend on the U, and this method can leave a real Mott insulator metallic.", "These are the figures of the magnetic order that is given, and can change much with that order.", "The remaining notes are on the crystal's structure and ground state.", "r²SCAN+U can choose the wrong magnetic order, or give one to a crystal that really has none."], "caution": "Some of these results are doubtful; see the notes after them.", "structure": {"cell": {"a": 5.623, "c": 6.883}, "sites": [["Ba", "1a", 0, 0, 0], ["Ba", "2d", "1/3", "2/3", 0.3316], ["Fe", "2d", "1/3", "2/3", 0.8318], ["Ti", "1b", 0, 0, 0.5], ["O", "3e", 0.5, 0, 0], ["O", "6i", 0.1666, 0.8334, 0.6666]], "relaxed_in": "r²SCAN+U (U = 2.5 eV on Fe and 1.4 eV on Ti)", "starting_structure": "a calculated one from the Alexandria database"}, "values": {"plasma_frequency_eV": 1.41, "rms_fermi_velocity_1e5_m_per_s": 2.27, "resistivity_times_mean_free_path_1e-16_ohm_m2": 70.1, "lowest_plasma_frequency_eV": 1.29, "highest_plasma_frequency_eV": 1.46, "resistivity_times_mean_free_path_along_best_axis_1e-16_ohm_m2": 66.6, "resistivity_times_mean_free_path_along_worst_axis_1e-16_ohm_m2": 78.1, "spin_polarisation_of_current_percent": 82}, "ground_state": {"method": "r²SCAN+U", "program": "dft", "energy_above_hull_meV_per_atom": 51, "magnetic_order": "ferromagnetic"}, "notes_on_the_results": {"notes": ["The plasma frequency is 1.46 eV in the ab plane and 1.29 along c, with a root mean square of 1.41.", "The resistivity times λ is 66.6 × 10⁻¹⁶ Ω m² in the ab plane and 78.1 along c, with a harmonic mean of 70.1.", "The mean plasma frequency is 1.34 eV for the majority spin and 0.42 eV for the minority spin, which add in squares. In these sums the two spins have 0.09 and 0.09 states per eV and atom, with root-mean-square velocities of 3.06 and 0.97 × 10⁵ m/s. With one relaxation time, the current's spin polarisation is 82%, in favour of the majority spin.", "In this method it has few carriers, whose number rests on a slight overlap of the bands, so these figures are only rough.", "The remaining notes are on the crystal's structure and ground state.", "Another structure of this formula, one from the Materials Project in space group P6_3mc, lies 41 meV per atom below the crystal.", "The crystal comes out as a metal with its U, which suits insulators: a U favours moments, and an order of charges or orbitals that would open a gap can be missed."]}, "run_times": {"this_property": ["r²SCAN+U single point with band energies, 5 runs (15 atoms, 486 k-points, spin-polarised): from 21 s (bands at 60 k-points) to 37 s (bands at 320 k-points) on 16 vCPUs, summing to 2.4 min.", "BoltzTraP2, band interpolation and Boltzmann transport, 3 runs (15 atoms): from 3 s (13 bands, 60 irreducible k-points) to 5 s (14 bands, 394 irreducible k-points) on 4 vCPUs (Intel Xeon), summing to 12 s.", "Together these used 40 vCPU-minutes."]}}